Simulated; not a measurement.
{"property": "hyperfine couplings of a paramagnetic defect, as ESR and ENDOR would see them", "host": "wurtzite GaN", "formula": "GaN", "defect": "B on a site of Ga next to Be on a site of Ga", "symbol": "B_Ga–Be_Ga", "charge": 0, "spin_S": "1/2", "method": "Every coupling is calculated by DFT, and not measured, in the plane-wave PAW program VASP 6.6.1 (a patched build), with the tensors as in Szász, Hornos, Marsman and Gali (Phys. Rev. B 88, 075202). Each is under its method's name: the screened hybrid HSE06; DD-PBE0, an unscreened hybrid with a share of 1/ε∞ = 0.184 of exact exchange (with ε∞ from r²SCAN in our DFT code); the meta-GGA r²SCAN; or the GGA PBEsol. With less exact exchange a trapped carrier tends to spread further. The cell has 156 sites, on r²SCAN's lattice from our DFT code, with the Γ point alone, a cutoff of 405 eV and the PAW files B, Be_sv, Ga_d_GW and N. The starting structure and the spin came from an earlier search over sites, shapes and spins, in r²SCAN and HSE06 in our DFT code. HSE06 relaxed it at that spin, aiming at forces under 0.05 eV/Å. Each method was then made self-consistent at that one structure and spin, from HSE06's orbitals. To show the one k-point's error, which is probably smaller in the hybrids, PBEsol was also run on a 2×2×2 Monkhorst–Pack mesh. The contact term includes VASP's perturbative term for the core's polarisation at B and N, which VASP finds with a GGA's potential in every method. It leaves out the frozen core's polarisation at Ga. The calculation is scalar-relativistic, with no spin–orbit coupling, and so has no g shift and no orbital term. It has no vibrations either. Nuclear spins, moments and abundances are from EasySpin's table, after Stone (IAEA INDC(NDS)-0658 and 0650).", "lab_check": "For nuclei other than transition-metal guests' own, the method passed its check against 73 measured couplings of 45 centres: HSE06's median error in a coupling's size was 7%, with 65 within 30%. DD-PBE0's was 7%, r²SCAN's 10% and PBEsol's 19%. HSE06's median error in 16 measured quadrupole couplings' sizes was 8%, and 58 of 71 centres had the point group of their source's model. Signs weren't checked, and many of the measured values were read from abstracts or from others' tables. Another 8 measured centres have no finished calculation.", "known_error": "In tests in HSE06 on a few centres, the largest coupling of the atom with the most spin changed by up to 7% in a cell twice as large (5 centres, in SiC, AlN, Si₃N₄ and HfO₂), by up to 3% with a higher cutoff and finer grids (9 centres), and by under 1% when relaxed further (10). In the first two of those tests, weaker couplings changed by up to 11% and 6%. All of those were at the Γ point. For five more centres in smaller cells of InGaZnO₄, In₂O₃ and ZnO, three of them at a mean-value point, the higher cutoff and finer grids changed none by over 4%. In narrower gaps the spin reaches further, and the errors are larger: for Se⁺ in Si, in PBEsol, 512 sites on a mesh changed the nearest Si's coupling by about 20%, and a weaker one by over a factor of two. Each PAW file was tested on a few small radicals or free ions, against all-electron X2C in PySCF in the same functional, with the coupling's operator by our own code. Each isotope below has VASP's error in a for the worst test with s-like spin, and for the worst with pure p or d spin, whose a comes from polarisation alone, where there was such a test. Those errors are percentages of the all-electron HSE06 value, and a positive one lies on the side away from zero. With p or d spin, much of r²SCAN's and PBEsol's difference from HSE06 in a is this error in the core's treatment, so b and the atoms' spins compare the functionals more fairly. The field gradients weren't tested in that way. Quadrupole couplings of B, Zn, Ga, Ge and In may be somewhat off. Searching 61 defects again, with three times the random moves, found a lower state at 7 of their 183 stable charges (4%).", "definitions": "Couplings are for H = S·A·I, with the state's whole spin S, and include the sign of the isotope's magnetic moment. The isotropic part a is the contact term. The axial part b is half of the dipolar principal value of largest size, so an axial tensor has a + 2b along its axis and a − b across it. At g = 2, 28.0 MHz splits a line by 1 mT. Vzz is the electric field gradient's principal value of largest size, and η is |Vxx − Vyy|/|Vzz|. In the methods other than HSE06, b and Vzz are from the principal values whose axes lie nearest to HSE06's. An atom's spin is the net spin, in electrons, of all the space that is nearer to it than to any other atom, so a vacancy's is shared among its neighbours. The parts by angular momentum are those within its PAW sphere, which misses much of a diffuse orbital and can take in some of a neighbour's. Places are in Å from the defect's middle. They and the axes are in the Cartesian frame of the primitive cell below. A small v is a vacancy.", "notes": ["The quadrupole coupling of Be may be somewhat too large, through its PAW file.", "In r²SCAN the a of Be is a little rough. "], "structure_in_HSE06": {"in_words": "One Be lies 0.48 Å from a 4-fold site of Ga, with 3 N at 1.70 to 1.71 Å. One B lies on a 4-fold site of Ga, with 4 N at 1.60 to 1.67 Å. Those two atoms are 3.66 Å apart.", "atoms_as_element_x_y_z_spin": ["Be 0.83 -0.48 -1.56 0.01", "B -0.83 0.48 1.56 -0.01", "N 0.53 -0.31 1.25 0.81", "N -2.13 -0.33 0.97 0.00", "N -0.79 2.01 0.97 0.00", "N -0.80 0.46 3.23 0.09", "N -0.64 0.37 -1.74 0.02", "N 2.30 0.38 -1.72 0.01", "N 0.82 -2.18 -1.72 0.01"]}, "spin_on_all_atoms_by_element": {"HSE06": {"B": -0.01, "Be": 0.01, "Ga": -0.01, "N": 1.01}, "DD-PBE0": {"B": -0.01, "Be": 0.01, "Ga": 0.0, "N": 1.01}, "r²SCAN": {"B": -0.02, "Be": 0.0, "Ga": -0.01, "N": 1.02}, "PBEsol": {"B": -0.01, "Be": 0.01, "Ga": 0.01, "N": 0.99}, "PBEsol on the mesh": {"B": -0.01, "Be": 0.01, "Ga": 0.01, "N": 0.98}}, "isotopes": {"¹¹B": {"I": "3/2", "γ/2π_MHz/T": 13.663, "Q_barn": 0.04059, "natural_abundance_percent": 80.1, "tests_on_radicals": {"with s-like spin": {"all_electron_a_in_HSE06_MHz": 375, "VASP's_error_percent": {"HSE06": 1, "r²SCAN": 2, "PBEsol": 4}}, "with pure p spin": {"all_electron_a_in_HSE06_MHz": -22.0, "VASP's_error_percent": {"HSE06": 99, "r²SCAN": -81, "PBEsol": 5}}, "VASP's_error_in_b_in_HSE06_percent": 2}}, "⁹Be": {"I": "3/2", "γ/2π_MHz/T": -5.983, "Q_barn": 0.0529, "natural_abundance_percent": 100.0, "tests_on_radicals": {"with s-like spin": {"all_electron_a_in_HSE06_MHz": -180, "VASP's_error_percent": {"HSE06": 0, "r²SCAN": -8, "PBEsol": 1}}, "VASP's_error_in_b_in_HSE06_percent": -4}}, "¹⁴N": {"I": "1", "γ/2π_MHz/T": 3.078, "Q_barn": 0.02044, "natural_abundance_percent": 99.632, "tests_on_radicals": {"with s-like spin": {"all_electron_a_in_HSE06_MHz": 127, "VASP's_error_percent": {"HSE06": 2, "r²SCAN": 13, "PBEsol": 5}}, "with pure p spin": {"all_electron_a_in_HSE06_MHz": 26.2, "VASP's_error_percent": {"HSE06": 6, "r²SCAN": 67, "PBEsol": 22}}, "VASP's_error_in_b_in_HSE06_percent": 3}}, "⁶⁹Ga": {"I": "3/2", "γ/2π_MHz/T": 10.248, "Q_barn": 0.171, "natural_abundance_percent": 60.108, "tests_on_radicals": {"with s-like spin": {"all_electron_a_in_HSE06_MHz": 1783, "VASP's_error_percent": {"HSE06": -1, "r²SCAN": -3, "PBEsol": 0}}, "with pure p spin": {"all_electron_a_in_HSE06_MHz": -310, "VASP's_error_percent": {"HSE06": 22, "r²SCAN": 31, "PBEsol": 5}}, "VASP's_error_in_b_in_HSE06_percent": -2}}}, "about_the_shells": "No symmetry was imposed on the runs. The approximate point group has those of the crystal's operations that keep the nearby atoms within 0.07 Å (0.2 Å in a flexible network, if its bonds match), and the main spins and their couplings within 15%, in HSE06 or on a mesh if one was run. Spins and tensors are averaged over it, since the supercell and its k-point often have less symmetry than the defect. Where they split like nuclei by more than that, the group found is too low. A shell is the nuclei of one element that lie about as far from the defect's middle and whose principal values match within about 5% of the largest, by symmetry or by chance. Its values are their mean, and its place, neighbours and axis are those of one of them. Only the defect's own atoms, those with the most spin and the most strongly coupled are given, and none that lies nearly as close to the defect's image in the next cell. The values are for one frozen structure, whose spin can be gathered on fewer atoms than ESR finds. A real centre that hops or tunnels between like distortions shows their average, and one on another of the host's sites may differ.", "approximate_point_group": "Cs", "shells": [{"nucleus": "¹¹B", "count": 1, "role": "the defect's own", "place_Å": "-0.83 0.48 1.56", "from_the_nearest_atom_with_the_most_spin_Å": 1.6, "neighbours": "4 N at 1.60 to 1.67 Å", "spin_on_each_atom": {"HSE06": -0.013, "DD-PBE0": -0.011, "r²SCAN": -0.016, "PBEsol": -0.006, "PBEsol on the mesh": -0.006}, "spin_in_its_sphere_in_HSE06": {"s": -0.005, "p": -0.015}, "isotropic_a_MHz": {"HSE06": -22.1, "DD-PBE0": -20.8, "r²SCAN": -25.2, "PBEsol": -15.9, "PBEsol on the mesh": -16.2}, "core's_part_of_a_in_HSE06_MHz": 2.23, "axial_b_MHz": {"HSE06": 2.68, "DD-PBE0": 2.61, "r²SCAN": 2.42, "PBEsol": 2.04, "PBEsol on the mesh": 2.13}, "principal_values_in_HSE06_MHz": [-25.3, -24.2, -16.7], "axis_of_b_in_HSE06": "0.85 -0.49 -0.17", "quadrupole_coupling_eQVzz/h_MHz": {"HSE06": 0.29, "DD-PBE0": 0.29, "r²SCAN": 0.3, "PBEsol": 0.3, "PBEsol on the mesh": 0.3}, "η_in_HSE06": 0.3}, {"nucleus": "⁹Be", "count": 1, "role": "the defect's own", "place_Å": "0.83 -0.48 -1.56", "from_the_nearest_atom_with_the_most_spin_Å": 2.83, "neighbours": "3 N at 1.70 to 1.71 Å", "spin_on_each_atom": {"HSE06": 0.006, "DD-PBE0": 0.006, "r²SCAN": 0.004, "PBEsol": 0.005, "PBEsol on the mesh": 0.006}, "spin_in_its_sphere_in_HSE06": {"s": -0.001, "p": -0.001}, "isotropic_a_MHz": {"HSE06": 0.67, "DD-PBE0": 0.52, "r²SCAN": 0.8, "PBEsol": -0.37, "PBEsol on the mesh": -0.33}, "axial_b_MHz": {"HSE06": -0.48, "DD-PBE0": -0.46, "r²SCAN": -0.42, "PBEsol": -0.35, "PBEsol on the mesh": -0.37}, "principal_values_in_HSE06_MHz": [1.17, 1.11, -0.29], "axis_of_b_in_HSE06": "-0.11 0.06 0.99", "quadrupole_coupling_eQVzz/h_MHz": {"HSE06": 2.16, "DD-PBE0": 2.14, "r²SCAN": 2.07, "PBEsol": 2.05, "PBEsol on the mesh": 2.05}, "η_in_HSE06": 0.01}, {"nucleus": "¹⁴N", "count": 1, "role": "the one with the most spin in HSE06", "place_Å": "0.53 -0.31 1.25", "neighbours": "1 B at 1.60 Å and 2 Ga at 2.01 Å", "spin_on_each_atom": {"HSE06": 0.812, "DD-PBE0": 0.789, "r²SCAN": 0.78, "PBEsol": 0.648, "PBEsol on the mesh": 0.671}, "spin_in_its_sphere_in_HSE06": {"s": 0.022, "p": 0.529}, "isotropic_a_MHz": {"HSE06": 33.0, "DD-PBE0": 30.0, "r²SCAN": 56.9, "PBEsol": 21.4, "PBEsol on the mesh": 22.3}, "core's_part_of_a_in_HSE06_MHz": -38.9, "axial_b_MHz": {"HSE06": 37.9, "DD-PBE0": 37.2, "r²SCAN": 37.0, "PBEsol": 30.2, "PBEsol on the mesh": 31.3}, "principal_values_in_HSE06_MHz": [109, -5.37, -4.46], "axis_of_b_in_HSE06": "0.04 -0.02 1.00", "quadrupole_coupling_eQVzz/h_MHz": {"HSE06": 4.02, "DD-PBE0": 3.87, "r²SCAN": 3.7, "PBEsol": 2.72, "PBEsol on the mesh": 2.92}, "η_in_HSE06": 0.33}, {"nucleus": "⁶⁹Ga", "count": 2, "place_Å": "2.36 0.49 1.52", "from_the_nearest_atom_with_the_most_spin_Å": 2.01, "neighbours": "4 N at 1.92 to 2.01 Å", "spin_on_each_atom": {"HSE06": -0.007, "DD-PBE0": -0.006, "r²SCAN": -0.008, "PBEsol": -0.004, "PBEsol on the mesh": -0.004}, "spin_in_its_sphere_in_HSE06": {"s": -0.005, "p": -0.011, "d": 0.007}, "isotropic_a_MHz": {"HSE06": -89.7, "DD-PBE0": -85.7, "r²SCAN": -92.3, "PBEsol": -76.2, "PBEsol on the mesh": -75.7}, "axial_b_MHz": {"HSE06": -1.46, "DD-PBE0": -1.24, "r²SCAN": -1.88, "PBEsol": -1.29, "PBEsol on the mesh": -1.22}, "principal_values_in_HSE06_MHz": [-92.6, -89.2, -87.3], "axis_of_b_in_HSE06": "0.81 0.51 0.30", "quadrupole_coupling_eQVzz/h_MHz": {"HSE06": 20.1, "DD-PBE0": 19.8, "r²SCAN": 19.2, "PBEsol": 17.9, "PBEsol on the mesh": 18.1}, "η_in_HSE06": 0.38}, {"nucleus": "¹⁴N", "count": 1, "place_Å": "-0.80 0.46 3.23", "from_the_nearest_atom_with_the_most_spin_Å": 2.51, "neighbours": "1 B at 1.67 Å and 3 Ga at 1.98 to 2.00 Å", "spin_on_each_atom": {"HSE06": 0.086, "DD-PBE0": 0.09, "r²SCAN": 0.093, "PBEsol": 0.101, "PBEsol on the mesh": 0.103}, "spin_in_its_sphere_in_HSE06": {"s": 0.007, "p": 0.061}, "isotropic_a_MHz": {"HSE06": 17.2, "DD-PBE0": 16.5, "r²SCAN": 18.8, "PBEsol": 14.8, "PBEsol on the mesh": 14.6}, "core's_part_of_a_in_HSE06_MHz": -4.36, "axial_b_MHz": {"HSE06": 4.57, "DD-PBE0": 4.78, "r²SCAN": 4.96, "PBEsol": 5.19, "PBEsol on the mesh": 5.28}, "principal_values_in_HSE06_MHz": [26.3, 12.7, 12.5], "axis_of_b_in_HSE06": "-0.62 0.36 0.70", "quadrupole_coupling_eQVzz/h_MHz": {"HSE06": 1.05, "DD-PBE0": 1.07, "r²SCAN": 1.07, "PBEsol": 1.06, "PBEsol on the mesh": 1.02}, "η_in_HSE06": 0.4}, {"nucleus": "⁶⁹Ga", "count": 2, "place_Å": "-0.78 2.27 4.04", "from_the_nearest_atom_with_the_most_spin_Å": 4.02, "neighbours": "4 N at 1.94 to 1.98 Å", "spin_on_each_atom": {"HSE06": 0.004, "DD-PBE0": 0.005, "r²SCAN": 0.005, "PBEsol": 0.006, "PBEsol on the mesh": 0.006}, "spin_in_its_sphere_in_HSE06": {"p": 0.003, "d": 0.001}, "isotropic_a_MHz": {"HSE06": 3.42, "DD-PBE0": 3.73, "r²SCAN": 1.93, "PBEsol": 3.63, "PBEsol on the mesh": 1.82}, "axial_b_MHz": {"HSE06": 2.57, "DD-PBE0": 2.78, "r²SCAN": 2.85, "PBEsol": 3.25, "PBEsol on the mesh": 3.46}, "principal_values_in_HSE06_MHz": [8.56, 1.01, 0.68], "axis_of_b_in_HSE06": "0.21 0.95 0.25", "quadrupole_coupling_eQVzz/h_MHz": {"HSE06": -8.5, "DD-PBE0": -8.59, "r²SCAN": -8.58, "PBEsol": -8.69, "PBEsol on the mesh": -8.71}, "η_in_HSE06": 0.39}, {"nucleus": "⁶⁹Ga", "count": 1, "place_Å": "0.79 -0.45 4.04", "from_the_nearest_atom_with_the_most_spin_Å": 2.81, "neighbours": "4 N at 1.94 to 2.00 Å", "spin_on_each_atom": {"HSE06": -0.003, "DD-PBE0": -0.002, "r²SCAN": -0.003, "PBEsol": -0.001, "PBEsol on the mesh": -0.001}, "spin_in_its_sphere_in_HSE06": {"s": -0.001, "p": -0.003}, "isotropic_a_MHz": {"PBEsol": -2.26, "PBEsol on the mesh": 0.31}, "axial_b_MHz": {"HSE06": 0.43, "DD-PBE0": 0.38, "r²SCAN": 0.3, "PBEsol": 0.32, "PBEsol on the mesh": 0.01}, "principal_values_in_HSE06_MHz": [-5.73, -5.32, -4.25], "axis_of_b_in_HSE06": "-0.36 0.21 0.91", "quadrupole_coupling_eQVzz/h_MHz": {"HSE06": -7.4, "DD-PBE0": -7.48, "r²SCAN": -7.46, "PBEsol": -7.61, "PBEsol on the mesh": -7.84}, "η_in_HSE06": 0.58}, {"nucleus": "⁶⁹Ga", "count": 2, "place_Å": "2.42 -3.23 4.10", "from_the_nearest_atom_with_the_most_spin_Å": 4.5, "neighbours": "4 N at 1.95 Å", "spin_on_each_atom": {"HSE06": 0.0, "DD-PBE0": 0.0, "r²SCAN": 0.0, "PBEsol": 0.001, "PBEsol on the mesh": 0.001}, "isotropic_a_MHz": {"HSE06": -4.66, "DD-PBE0": -4.82, "r²SCAN": -6.19, "PBEsol": -6.2, "PBEsol on the mesh": -5.7}, "axial_b_MHz": {"HSE06": 0.45, "DD-PBE0": 0.48, "r²SCAN": 0.48, "PBEsol": 0.52, "PBEsol on the mesh": 0.53}, "principal_values_in_HSE06_MHz": [-5.25, -4.97, -3.76], "axis_of_b_in_HSE06": "0.86 -0.44 0.25", "quadrupole_coupling_eQVzz/h_MHz": {"HSE06": 1.84, "DD-PBE0": 1.85, "r²SCAN": 1.91, "PBEsol": 1.98, "PBEsol on the mesh": 1.95}, "η_in_HSE06": 0.34}], "agreement_between_methods": {"about": "Each is against HSE06. The overlap is 1 − Σ|s − s′|/Σ(|s| + |s′|) over all atoms, and is 1 where their spins are the same. The counts and the mean are over the shells above that have a principal value of 5 MHz or more in HSE06, and the mean is of the changes' sizes, in the principal value whose axis lies nearest to that of HSE06's largest.", "DD-PBE0": {"overlap_of_the_atoms'_spins": 0.98, "shells_with_the_same_sign_of_a": "7 of 7", "same_strongest_shell": true, "mean_change_in_the_largest_principal_value_percent": 10}, "r²SCAN": {"overlap_of_the_atoms'_spins": 0.96, "shells_with_the_same_sign_of_a": "7 of 7", "same_strongest_shell": true, "mean_change_in_the_largest_principal_value_percent": 14}, "PBEsol": {"overlap_of_the_atoms'_spins": 0.84, "shells_with_the_same_sign_of_a": "7 of 7", "same_strongest_shell": true, "mean_change_in_the_largest_principal_value_percent": 26}}, "host_crystal": {"space_group": "P6_3mc", "primitive_cell_Å": ["3.1839 0.0000 0.0000", "-1.5920 2.7574 0.0000", "0.0000 0.0000 5.1846"], "supercell_matrix": [[3, -1, 1], [-2, -3, 2], [1, -2, -2]], "nearest_image_Å": 12.6}, "run_times": ["a rough start in PBEsol or PBEsol+U, an HSE06 relaxation, and the couplings in HSE06 and then in the three other methods, and in PBEsol on a mesh, in VASP (156 atoms): 17,497 s on 32 vCPUs (AMD EPYC)."]}